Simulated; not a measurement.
{"material": "amorphous Sr₂Y₂O₅ on GaN", "family": "amorphous insulators on GaN and silicon carbide", "design": {"channel": "GaN", "host": "Y", "guest": "Sr", "share": 0.5, "nitrogen": 0}, "what": "one periodic stack of amorphous Sr₂Y₂O₅ and GaN(0001), with two interfaces", "formula": "Ga120Sr24Y24H18N120O69", "method": "Quenched from the melt with the learned potential PET-MAD, and partly relaxed in r²SCAN with the channel's inner planes held. The barriers use this stack's line-up, HSE06 edges for the channel, and dielectric-dependent PBE0 edges for the vibrating glass. The channel is two mirrored halves, whose backs are capped with hydrogen and face each other across a gap.", "check_against_measurements": {"summary": "Barriers for holes were compared with 18 photoemission values from three groups, mostly of simple oxides on GaN. A change of insulator within one group's values was 0.63 eV off, against 1.03 eV for predicting no change, but among the metal oxides alone it was hardly better than predicting no change. Barriers for electrons failed the same check (1.6 eV off, no better than no change), and oxynitrides, the interface's own dipole and the other properties are unchecked.", "properties": {"barrier for holes": {"bar": "missed, with an error in a change of 0.63 eV, where 0.5 was allowed and predicting no change gives 1.03", "least_change_taken_as_resolved": "0.65 eV"}}, "failed": {"barrier for electrons": "an error in a change of 1.63 eV, against a bar of 0.50 and 1.60 for predicting no change"}}, "known_limit": "Against 12 measured cases on GaN and SiC, ten of this method's conduction edges were within about 0.8 eV, as often high as low. MgO's was about 3 eV too low, and that of an oxide of Al and Ti 1.5 eV too high. So a change in the barrier for electrons between insulators was no better than predicting none.", "caveats": ["By our own rule, a cell is partly crystallised if its cations' strongest Bragg peak is over half a perfect crystal's. Glassy ones have 0.15 to 0.4 of it, and some lie between.", "The hybrid's gaps of these glasses can miss those of real films by about 2 eV either way. Silica's is 9.9 eV against a measured 8.9 (Afanas'ev and Stesmans, 2000), and MgO's barriers on GaN are 2.3 eV for holes and 0.1 for electrons, against a measured 1.2 and 2.8 (Supardan and colleagues, 2019)."], "quench_ps": 13.8, "partly_crystallised": false, "strongest_bragg_peak_of_the_cations": 0.334, "barriers_ev": {"electrons": 1.699, "holes": 0.254}, "r2scan_gap_at_one_k_point_ev": 1.047, "largest_force_left_ev_angstrom": 0.513, "structure_from_learned_potential": {"lattice_angstrom": [[9.567, 5.524, 0.0], [-9.567, 5.524, 0.0], [0.0, 0.0, 52.041]], "sites_fractional": [["Ga", 0.9949, 0.4998, 0.541], ["Ga", 0.1726, 0.8543, 0.5406], ["Ga", 0.9869, 0.9935, 0.5406], ["Ga", 0.183, 0.3301, 0.5401], ["Ga", 0.317, 0.6562, 0.539], ["Ga", 0.3331, 0.1643, 0.5334], ["Ga", 0.5081, 0.5125, 0.5386], ["Ga", 0.6665, 0.8331, 0.5392], ["Ga", 0.5048, 0.9934, 0.5404], ["Ga", 0.6494, 0.3214, 0.5396], ["Ga", 0.84, 0.6654, 0.5399], ["Ga", 0.8402, 0.1765, 0.5398], ["N", 0.1583, 0.6741, 0.5283], ["N", 0.3445, 0.004, 0.5261], ["N", 0.1616, 0.1569, 0.5269], ["N", 0.3359, 0.5003, 0.5265], ["N", 0.4927, 0.8226, 0.5272], ["N", 0.4945, 0.3372, 0.5262], ["N", 0.6771, 0.6728, 0.5262], ["N", 0.8291, 0.0045, 0.5268], ["N", 0.6667, 0.1644, 0.5274], ["N", 0.8237, 0.4893, 0.5278], ["N", 0.0009, 0.8367, 0.527], ["N", 0.014, 0.3402, 0.5283], ["Ga", 0.1649, 0.6677, 0.49], ["Ga", 0.3346, 0.9984, 0.4885], ["Ga", 0.1641, 0.1653, 0.4888], ["Ga", 0.3336, 0.5001, 0.4891], ["Ga", 0.4992, 0.8316, 0.4896], ["Ga", 0.5011, 0.3354, 0.4884], ["Ga", 0.6689, 0.6682, 0.4892], ["Ga", 0.8326, 0.0006, 0.4895], ["Ga", 0.6668, 0.166, 0.4897], ["Ga", 0.8323, 0.4988, 0.4899], ["Ga", 0.0, 0.8337, 0.4896], ["Ga", 0.0022, 0.3347, 0.4901], ["N", 0.0, 0.5, 0.4769], ["N", 0.1667, 0.8333, 0.4769], ["N", 0.0, 0.0, 0.4769], ["N", 0.1667, 0.3333, 0.4769], ["N", 0.3333, 0.6667, 0.4769], ["N", 0.3333, 0.1667, 0.4769], ["N", 0.5, 0.5, 0.4769], ["N", 0.6667, 0.8333, 0.4769], ["N", 0.5, 0.0, 0.4769], ["N", 0.6667, 0.3333, 0.4769], ["N", 0.8333, 0.6667, 0.4769], ["N", 0.8333, 0.1667, 0.4769], ["Ga", 0.0, 0.5, 0.4393], ["Ga", 0.1667, 0.8333, 0.4393], ["Ga", 0.0, 0.0, 0.4393], ["Ga", 0.1667, 0.3333, 0.4393], ["Ga", 0.3333, 0.6667, 0.4393], ["Ga", 0.3333, 0.1667, 0.4393], ["Ga", 0.5, 0.5, 0.4393], ["Ga", 0.6667, 0.8333, 0.4393], ["Ga", 0.5, 0.0, 0.4393], ["Ga", 0.6667, 0.3333, 0.4393], ["Ga", 0.8333, 0.6667, 0.4393], ["Ga", 0.8333, 0.1667, 0.4393], ["N", 0.1667, 0.6667, 0.427], ["N", 0.3333, 1.0, 0.427], ["N", 0.1667, 0.1667, 0.427], ["N", 0.3333, 0.5, 0.427], ["N", 0.5, 0.8333, 0.427], ["N", 0.5, 0.3333, 0.427], ["N", 0.6667, 0.6667, 0.427], ["N", 0.8333, 1.0, 0.427], ["N", 0.6667, 0.1667, 0.427], ["N", 0.8333, 0.5, 0.427], ["N", 0.0, 0.8333, 0.427], ["N", 1.0, 0.3333, 0.427], ["Ga", 0.1667, 0.6667, 0.3894], ["Ga", 0.3333, 1.0, 0.3894], ["Ga", 0.1667, 0.1667, 0.3894], ["Ga", 0.3333, 0.5, 0.3894], ["Ga", 0.5, 0.8333, 0.3894], ["Ga", 0.5, 0.3333, 0.3894], ["Ga", 0.6667, 0.6667, 0.3894], ["Ga", 0.8333, 1.0, 0.3894], ["Ga", 0.6667, 0.1667, 0.3894], ["Ga", 0.8333, 0.5, 0.3894], ["Ga", 0.0, 0.8333, 0.3894], ["Ga", 1.0, 0.3333, 0.3894], ["N", 0.0, 0.5, 0.3771], ["N", 0.1667, 0.8333, 0.3771], ["N", 0.0, 0.0, 0.3771], ["N", 0.1667, 0.3333, 0.3771], ["N", 0.3333, 0.6667, 0.3771], ["N", 0.3333, 0.1667, 0.3771], ["N", 0.5, 0.5, 0.3771], ["N", 0.6667, 0.8333, 0.3771], ["N", 0.5, 0.0, 0.3771], ["N", 0.6667, 0.3333, 0.3771], ["N", 0.8333, 0.6667, 0.3771], ["N", 0.8333, 0.1667, 0.3771], ["Ga", 0.0, 0.5, 0.3395], ["Ga", 0.1667, 0.8333, 0.3395], ["Ga", 0.0, 0.0, 0.3395], ["Ga", 0.1667, 0.3333, 0.3395], ["Ga", 0.3333, 0.6667, 0.3395], ["Ga", 0.3333, 0.1667, 0.3395], ["Ga", 0.5, 0.5, 0.3395], ["Ga", 0.6667, 0.8333, 0.3395], ["Ga", 0.5, 0.0, 0.3395], ["Ga", 0.6667, 0.3333, 0.3395], ["Ga", 0.8333, 0.6667, 0.3395], ["Ga", 0.8333, 0.1667, 0.3395], ["N", 0.1667, 0.6667, 0.3272], ["N", 0.3333, 1.0, 0.3272], ["N", 0.1667, 0.1667, 0.3272], ["N", 0.3333, 0.5, 0.3272], ["N", 0.5, 0.8333, 0.3272], ["N", 0.5, 0.3333, 0.3272], ["N", 0.6667, 0.6667, 0.3272], ["N", 0.8333, 1.0, 0.3272], ["N", 0.6667, 0.1667, 0.3272], ["N", 0.8333, 0.5, 0.3272], ["N", 0.0, 0.8333, 0.3272], ["N", 1.0, 0.3333, 0.3272], ["H", 0.3333, 1.0, 0.3076], ["H", 0.1667, 0.1667, 0.3076], ["H", 0.3333, 0.5, 0.3076], ["H", 0.5, 0.8333, 0.3076], ["H", 0.6667, 0.6667, 0.3076], ["H", 0.6667, 0.1667, 0.3076], ["H", 0.8333, 0.5, 0.3076], ["H", 0.0, 0.8333, 0.3076], ["H", 1.0, 0.3333, 0.3076], ["Ga", 0.9971, 0.495, 0.9989], ["Ga", 0.1681, 0.8307, 0.0079], ["Ga", 0.9984, 0.9999, 0.0082], ["Ga", 0.1724, 0.3365, 0.9993], ["Ga", 0.3361, 0.6735, 0.9989], ["Ga", 0.3232, 0.1544, 0.9969], ["Ga", 0.5055, 0.5003, 0.9979], ["Ga", 0.6635, 0.8293, 0.0005], ["Ga", 0.5112, 0.0036, 0.9981], ["Ga", 0.663, 0.3294, 0.0069], ["Ga", 0.8312, 0.665, 0.9972], ["Ga", 0.8438, 0.1666, 0.9984], ["N", 0.1617, 0.6607, 0.0132], ["N", 0.3383, 0.9979, 0.0119], ["N", 0.1673, 0.1672, 0.0128], ["N", 0.34, 0.5054, 0.0112], ["N", 0.5001, 0.836, 0.0127], ["N", 0.4908, 0.3229, 0.0115], ["N", 0.6701, 0.6654, 0.0124], ["N", 0.8302, 0.9958, 0.0139], ["N", 0.6755, 0.1679, 0.0124], ["N", 0.8317, 0.4997, 0.0117], ["N", 0.9992, 0.8308, 0.0125], ["N", 0.0048, 0.3341, 0.0123], ["Ga", 0.1666, 0.6632, 0.0508], ["Ga", 0.3371, 0.0027, 0.0501], ["Ga", 0.1693, 0.1697, 0.0506], ["Ga", 0.335, 0.5015, 0.049], ["Ga", 0.4995, 0.8333, 0.0497], ["Ga", 0.4969, 0.3329, 0.0499], ["Ga", 0.6667, 0.6663, 0.0494], ["Ga", 0.8303, 0.9994, 0.0511], ["Ga", 0.668, 0.1648, 0.0503], ["Ga", 0.8352, 0.5019, 0.0501], ["Ga", 0.9978, 0.831, 0.0515], ["Ga", 0.0006, 0.333, 0.0495], ["N", 0.0, 0.5, 0.0622], ["N", 0.1667, 0.8333, 0.0622], ["N", 0.0, 0.0, 0.0622], ["N", 0.1667, 0.3333, 0.0622], ["N", 0.3333, 0.6667, 0.0622], ["N", 0.3333, 0.1667, 0.0622], ["N", 0.5, 0.5, 0.0622], ["N", 0.6667, 0.8333, 0.0622], ["N", 0.5, 0.0, 0.0622], ["N", 0.6667, 0.3333, 0.0622], ["N", 0.8333, 0.6667, 0.0622], ["N", 0.8333, 0.1667, 0.0622], ["Ga", 0.0, 0.5, 0.0998], ["Ga", 0.1667, 0.8333, 0.0998], ["Ga", 0.0, 0.0, 0.0998], ["Ga", 0.1667, 0.3333, 0.0998], ["Ga", 0.3333, 0.6667, 0.0998], ["Ga", 0.3333, 0.1667, 0.0998], ["Ga", 0.5, 0.5, 0.0998], ["Ga", 0.6667, 0.8333, 0.0998], ["Ga", 0.5, 0.0, 0.0998], ["Ga", 0.6667, 0.3333, 0.0998], ["Ga", 0.8333, 0.6667, 0.0998], ["Ga", 0.8333, 0.1667, 0.0998], ["N", 0.1667, 0.6667, 0.1121], ["N", 0.3333, 1.0, 0.1121], ["N", 0.1667, 0.1667, 0.1121], ["N", 0.3333, 0.5, 0.1121], ["N", 0.5, 0.8333, 0.1121], ["N", 0.5, 0.3333, 0.1121], ["N", 0.6667, 0.6667, 0.1121], ["N", 0.8333, 1.0, 0.1121], ["N", 0.6667, 0.1667, 0.1121], ["N", 0.8333, 0.5, 0.1121], ["N", 0.0, 0.8333, 0.1121], ["N", 1.0, 0.3333, 0.1121], ["Ga", 0.1667, 0.6667, 0.1497], ["Ga", 0.3333, 1.0, 0.1497], ["Ga", 0.1667, 0.1667, 0.1497], ["Ga", 0.3333, 0.5, 0.1497], ["Ga", 0.5, 0.8333, 0.1497], ["Ga", 0.5, 0.3333, 0.1497], ["Ga", 0.6667, 0.6667, 0.1497], ["Ga", 0.8333, 1.0, 0.1497], ["Ga", 0.6667, 0.1667, 0.1497], ["Ga", 0.8333, 0.5, 0.1497], ["Ga", 0.0, 0.8333, 0.1497], ["Ga", 1.0, 0.3333, 0.1497], ["N", 0.0, 0.5, 0.162], ["N", 0.1667, 0.8333, 0.162], ["N", 0.0, 0.0, 0.162], ["N", 0.1667, 0.3333, 0.162], ["N", 0.3333, 0.6667, 0.162], ["N", 0.3333, 0.1667, 0.162], ["N", 0.5, 0.5, 0.162], ["N", 0.6667, 0.8333, 0.162], ["N", 0.5, 0.0, 0.162], ["N", 0.6667, 0.3333, 0.162], ["N", 0.8333, 0.6667, 0.162], ["N", 0.8333, 0.1667, 0.162], ["Ga", 0.0, 0.5, 0.1996], ["Ga", 0.1667, 0.8333, 0.1996], ["Ga", 0.0, 0.0, 0.1996], ["Ga", 0.1667, 0.3333, 0.1996], ["Ga", 0.3333, 0.6667, 0.1996], ["Ga", 0.3333, 0.1667, 0.1996], ["Ga", 0.5, 0.5, 0.1996], ["Ga", 0.6667, 0.8333, 0.1996], ["Ga", 0.5, 0.0, 0.1996], ["Ga", 0.6667, 0.3333, 0.1996], ["Ga", 0.8333, 0.6667, 0.1996], ["Ga", 0.8333, 0.1667, 0.1996], ["N", 0.1667, 0.6667, 0.2119], ["N", 0.3333, 1.0, 0.2119], ["N", 0.1667, 0.1667, 0.2119], ["N", 0.3333, 0.5, 0.2119], ["N", 0.5, 0.8333, 0.2119], ["N", 0.5, 0.3333, 0.2119], ["N", 0.6667, 0.6667, 0.2119], ["N", 0.8333, 1.0, 0.2119], ["N", 0.6667, 0.1667, 0.2119], ["N", 0.8333, 0.5, 0.2119], ["N", 0.0, 0.8333, 0.2119], ["N", 1.0, 0.3333, 0.2119], ["H", 0.3333, 1.0, 0.2315], ["H", 0.1667, 0.1667, 0.2315], ["H", 0.3333, 0.5, 0.2315], ["H", 0.5, 0.8333, 0.2315], ["H", 0.6667, 0.6667, 0.2315], ["H", 0.6667, 0.1667, 0.2315], ["H", 0.8333, 0.5, 0.2315], ["H", 0.0, 0.8333, 0.2315], ["H", 1.0, 0.3333, 0.2315], ["Y", 0.8674, 0.6764, 0.7175], ["O", 0.5765, 0.2737, 0.5739], ["O", 0.0813, 0.5216, 0.7977], ["Sr", 0.5691, 0.8482, 0.8235], ["O", 0.0467, 0.8211, 0.7427], ["Y", 0.7846, 0.9663, 0.8827], ["Y", 0.6144, 0.5751, 0.7914], ["O", 0.8673, 0.4796, 0.8975], ["Sr", 0.798, 0.4541, 0.9392], ["O", 0.5408, 0.5501, 0.5729], ["Y", 0.6928, 0.007, 0.9392], ["O", 0.8092, 0.1567, 0.9071], ["Sr", 0.3889, 0.3534, 0.9315], ["O", 0.8709, 0.1385, 0.9656], ["Sr", 0.8941, 0.8591, 0.6599], ["O", 0.987, 0.4811, 0.9641], ["Sr", 0.7625, 0.5908, 0.865], ["O", 0.3629, 0.0516, 0.8572], ["Sr", 0.5566, 0.7079, 0.7203], ["Y", 0.7329, 0.6953, 0.5975], ["Y", 0.7946, 0.0302, 0.5992], ["O", 0.6738, 0.1702, 0.6184], ["O", 0.7591, 0.2267, 0.795], ["O", 0.9736, 0.4842, 0.5768], ["O", 0.0076, 0.787, 0.8643], ["O", 0.6486, 0.8263, 0.9662], ["O", 0.673, 0.6355, 0.7521], ["Sr", 0.2357, 0.5133, 0.8326], ["O", 0.345, 0.4313, 0.8621], ["O", 0.7536, 0.384, 0.843], ["O", 0.5521, 0.8571, 0.9067], ["O", 0.7271, 0.4523, 0.7114], ["O", 0.2663, 0.6126, 0.5738], ["Y", 0.2945, 0.6581, 0.7786], ["Sr", 0.5951, 0.0477, 0.7645], ["Sr", 0.5476, 0.1869, 0.8242], ["O", 0.3461, 0.177, 0.6191], ["O", 0.8737, 0.6656, 0.5746], ["O", 0.5481, 0.4977, 0.9646], ["Sr", 0.1002, 0.6449, 0.8786], ["O", 0.0237, 0.0934, 0.6801], ["Y", 0.4544, 0.7425, 0.5938], ["O", 0.6017, 0.3766, 0.7898], ["O", 0.6196, 0.9528, 0.7235], ["O", 0.95, 0.9859, 0.5752], ["Sr", 0.8749, 0.8814, 0.7618], ["Sr", 0.1832, 0.8233, 0.6604], ["O", 0.2018, 0.1605, 0.9074], ["Sr", 0.1971, 0.4392, 0.7113], ["Y", 0.1553, 0.2935, 0.881], ["Y", 0.0801, 0.3731, 0.592], ["O", 0.3028, 0.6956, 0.9653], ["O", 0.8625, 0.2144, 0.5748], ["Sr", 0.3227, 0.2325, 0.6705], ["Sr", 0.9479, 0.1696, 0.7889], ["O", 0.8541, 0.6765, 0.9626], ["O", 0.0585, 0.8724, 0.6261], ["Sr", 0.53, 0.3354, 0.7395], ["Y", 0.1753, 0.5022, 0.9455], ["O", 0.6578, 0.0557, 0.8589], ["Sr", 0.0463, 0.0908, 0.9434], ["Y", 0.8386, 0.4484, 0.8039], ["O", 0.6687, 0.7632, 0.8615], ["Y", 0.445, 0.9291, 0.8774], ["Y", 0.8245, 0.293, 0.8736], ["Sr", 0.8209, 0.4297, 0.6733], ["O", 0.4025, 0.8731, 0.7926], ["O", 0.2081, 0.9374, 0.574], ["Y", 0.8407, 0.064, 0.7083], ["O", 0.328, 0.6474, 0.7395], ["O", 0.2531, 0.8753, 0.9025], ["O", 0.2653, 0.0979, 0.9644], ["O", 0.5045, 0.9583, 0.5751], ["Y", 0.287, 0.5903, 0.6473], ["O", 0.7639, 0.9248, 0.7978], ["Sr", 0.3075, 0.9123, 0.9459], ["O", 0.3528, 0.721, 0.861], ["O", 0.1961, 0.3422, 0.9644], ["Y", 0.1707, 0.9914, 0.878], ["O", 0.233, 0.3955, 0.6664], ["O", 0.4009, 0.0749, 0.7485], ["O", 0.0717, 0.4639, 0.6304], ["O", 0.4249, 0.5662, 0.6199], ["O", 0.8059, 0.6396, 0.8126], ["O", 0.2838, 0.0151, 0.6879], ["O", 0.6644, 0.8324, 0.5749], ["O", 0.8297, 0.9132, 0.9226], ["Y", 0.1255, 0.048, 0.6008], ["Y", 0.7605, 0.3673, 0.5968], ["Sr", 0.9254, 0.8856, 0.8275], ["Y", 0.4566, 0.0566, 0.6052], ["O", 0.2932, 0.6902, 0.6826], ["O", 0.537, 0.0379, 0.9637], ["O", 0.0039, 0.0688, 0.8658], ["O", 0.3333, 0.3231, 0.7159], ["O", 0.5929, 0.557, 0.9091], ["Sr", 0.3681, 0.8871, 0.7145], ["Sr", 0.217, 0.9367, 0.7781], ["Sr", 0.102, 0.7151, 0.5966], ["O", 0.2261, 0.3095, 0.5752], ["O", 0.3482, 0.8179, 0.6221], ["O", 0.0697, 0.0198, 0.7931], ["O", 0.2638, 0.476, 0.9112], ["O", 0.9043, 0.2728, 0.6878], ["O", 0.0429, 0.3935, 0.864], ["Sr", 0.1631, 0.0669, 0.7213], ["O", 0.6688, 0.4822, 0.6169], ["O", 0.4297, 0.6067, 0.8012], ["Y", 0.4438, 0.3929, 0.6015], ["O", 0.9493, 0.6807, 0.6796], ["Y", 0.0213, 0.256, 0.6558], ["Y", 0.698, 0.7043, 0.9404], ["Y", 0.468, 0.6285, 0.8845], ["O", 0.0089, 0.1688, 0.6172], ["O", 0.7443, 0.8536, 0.6254], ["O", 0.9534, 0.119, 0.743], ["O", 0.8053, 0.8345, 0.707]]}, "structure_after_r2scan": {"lattice_angstrom": [[9.567, 5.524, 0.0], [-9.567, 5.524, 0.0], [0.0, 0.0, 52.041]], "sites_fractional": [["Ga", 0.9952, 0.4994, 0.5405], ["Ga", 0.1727, 0.8541, 0.541], ["Ga", 0.9881, 0.9947, 0.5404], ["Ga", 0.1834, 0.33, 0.5397], ["Ga", 0.319, 0.6573, 0.5391], ["Ga", 0.3337, 0.1649, 0.5341], ["Ga", 0.5086, 0.5125, 0.5392], ["Ga", 0.667, 0.8331, 0.5391], ["Ga", 0.5046, 0.9928, 0.5405], ["Ga", 0.6515, 0.3227, 0.5394], ["Ga", 0.8411, 0.6662, 0.5394], ["Ga", 0.8401, 0.176, 0.5395], ["N", 0.1594, 0.6743, 0.5283], ["N", 0.3443, 0.0041, 0.5263], ["N", 0.1624, 0.1572, 0.5266], ["N", 0.3373, 0.5008, 0.5264], ["N", 0.4937, 0.8231, 0.527], ["N", 0.4954, 0.3377, 0.5264], ["N", 0.677, 0.6722, 0.5263], ["N", 0.8295, 0.0044, 0.5266], ["N", 0.6664, 0.1642, 0.5273], ["N", 0.8249, 0.49, 0.5273], ["N", 0.0025, 0.838, 0.5268], ["N", 0.0141, 0.3398, 0.5279], ["Ga", 0.1651, 0.668, 0.4903], ["Ga", 0.3348, 0.9987, 0.4889], ["Ga", 0.1643, 0.1652, 0.4889], ["Ga", 0.334, 0.5003, 0.4894], ["Ga", 0.4993, 0.8316, 0.4897], ["Ga", 0.5009, 0.3356, 0.4887], ["Ga", 0.6687, 0.668, 0.4894], ["Ga", 0.8326, 0.0006, 0.4896], ["Ga", 0.6667, 0.1659, 0.4898], ["Ga", 0.8323, 0.4987, 0.4899], ["Ga", 0.0005, 0.8342, 0.4897], ["Ga", 0.0024, 0.3347, 0.4901], ["N", 0.0, 0.5, 0.4769], ["N", 0.1667, 0.8333, 0.4769], ["N", 0.0, 0.0, 0.4769], ["N", 0.1667, 0.3333, 0.4769], ["N", 0.3333, 0.6667, 0.4769], ["N", 0.3333, 0.1667, 0.4769], ["N", 0.5, 0.5, 0.4769], ["N", 0.6667, 0.8333, 0.4769], ["N", 0.5, 0.0, 0.4769], ["N", 0.6667, 0.3333, 0.4769], ["N", 0.8333, 0.6667, 0.4769], ["N", 0.8333, 0.1667, 0.4769], ["Ga", 0.0, 0.5, 0.4393], ["Ga", 0.1667, 0.8333, 0.4393], ["Ga", 0.0, 0.0, 0.4393], ["Ga", 0.1667, 0.3333, 0.4393], ["Ga", 0.3333, 0.6667, 0.4393], ["Ga", 0.3333, 0.1667, 0.4393], ["Ga", 0.5, 0.5, 0.4393], ["Ga", 0.6667, 0.8333, 0.4393], ["Ga", 0.5, 0.0, 0.4393], ["Ga", 0.6667, 0.3333, 0.4393], ["Ga", 0.8333, 0.6667, 0.4393], ["Ga", 0.8333, 0.1667, 0.4393], ["N", 0.1667, 0.6667, 0.427], ["N", 0.3333, 1.0, 0.427], ["N", 0.1667, 0.1667, 0.427], ["N", 0.3333, 0.5, 0.427], ["N", 0.5, 0.8333, 0.427], ["N", 0.5, 0.3333, 0.427], ["N", 0.6667, 0.6667, 0.427], ["N", 0.8333, 1.0, 0.427], ["N", 0.6667, 0.1667, 0.427], ["N", 0.8333, 0.5, 0.427], ["N", 0.0, 0.8333, 0.427], ["N", 1.0, 0.3333, 0.427], ["Ga", 0.1667, 0.6667, 0.3894], ["Ga", 0.3333, 1.0, 0.3894], ["Ga", 0.1667, 0.1667, 0.3894], ["Ga", 0.3333, 0.5, 0.3894], ["Ga", 0.5, 0.8333, 0.3894], ["Ga", 0.5, 0.3333, 0.3894], ["Ga", 0.6667, 0.6667, 0.3894], ["Ga", 0.8333, 1.0, 0.3894], ["Ga", 0.6667, 0.1667, 0.3894], ["Ga", 0.8333, 0.5, 0.3894], ["Ga", 0.0, 0.8333, 0.3894], ["Ga", 1.0, 0.3333, 0.3894], ["N", 0.0, 0.5, 0.3771], ["N", 0.1667, 0.8333, 0.3771], ["N", 0.0, 0.0, 0.3771], ["N", 0.1667, 0.3333, 0.3771], ["N", 0.3333, 0.6667, 0.3771], ["N", 0.3333, 0.1667, 0.3771], ["N", 0.5, 0.5, 0.3771], ["N", 0.6667, 0.8333, 0.3771], ["N", 0.5, 0.0, 0.3771], ["N", 0.6667, 0.3333, 0.3771], ["N", 0.8333, 0.6667, 0.3771], ["N", 0.8333, 0.1667, 0.3771], ["Ga", 0.0, 0.5, 0.3395], ["Ga", 0.1667, 0.8333, 0.3395], ["Ga", 0.0, 0.0, 0.3395], ["Ga", 0.1667, 0.3333, 0.3395], ["Ga", 0.3333, 0.6667, 0.3395], ["Ga", 0.3333, 0.1667, 0.3395], ["Ga", 0.5, 0.5, 0.3395], ["Ga", 0.6667, 0.8333, 0.3395], ["Ga", 0.5, 0.0, 0.3395], ["Ga", 0.6667, 0.3333, 0.3395], ["Ga", 0.8333, 0.6667, 0.3395], ["Ga", 0.8333, 0.1667, 0.3395], ["N", 0.1667, 0.6667, 0.3272], ["N", 0.3333, 1.0, 0.3272], ["N", 0.1667, 0.1667, 0.3272], ["N", 0.3333, 0.5, 0.3272], ["N", 0.5, 0.8333, 0.3272], ["N", 0.5, 0.3333, 0.3272], ["N", 0.6667, 0.6667, 0.3272], ["N", 0.8333, 1.0, 0.3272], ["N", 0.6667, 0.1667, 0.3272], ["N", 0.8333, 0.5, 0.3272], ["N", 0.0, 0.8333, 0.3272], ["N", 1.0, 0.3333, 0.3272], ["H", 0.3333, 1.0, 0.3076], ["H", 0.1667, 0.1667, 0.3076], ["H", 0.3333, 0.5, 0.3076], ["H", 0.5, 0.8333, 0.3076], ["H", 0.6667, 0.6667, 0.3076], ["H", 0.6667, 0.1667, 0.3076], ["H", 0.8333, 0.5, 0.3076], ["H", 0.0, 0.8333, 0.3076], ["H", 1.0, 0.3333, 0.3076], ["Ga", 0.9942, 0.499, 0.9992], ["Ga", 0.1702, 0.8412, 0.0036], ["Ga", 0.0004, 0.9996, 0.0067], ["Ga", 0.1735, 0.3351, 0.9991], ["Ga", 0.3333, 0.6725, 0.9986], ["Ga", 0.3151, 0.142, 0.9976], ["Ga", 0.5047, 0.4977, 0.9963], ["Ga", 0.6615, 0.831, 0.9997], ["Ga", 0.5115, 0.0061, 0.9984], ["Ga", 0.6613, 0.3284, 0.0061], ["Ga", 0.8305, 0.6693, 0.9969], ["Ga", 0.8462, 0.1688, 0.9979], ["N", 0.1609, 0.6682, 0.0121], ["N", 0.3426, 0.9982, 0.0134], ["N", 0.1667, 0.168, 0.0132], ["N", 0.3402, 0.5054, 0.0107], ["N", 0.4982, 0.8358, 0.0124], ["N", 0.4874, 0.3196, 0.0105], ["N", 0.6664, 0.6654, 0.0117], ["N", 0.8315, 0.9963, 0.013], ["N", 0.6783, 0.1698, 0.0124], ["N", 0.8278, 0.5015, 0.0117], ["N", 0.9981, 0.8305, 0.0126], ["N", 0.0068, 0.3379, 0.0119], ["Ga", 0.1664, 0.6655, 0.0498], ["Ga", 0.3362, 0.0012, 0.0504], ["Ga", 0.1687, 0.1693, 0.0505], ["Ga", 0.3353, 0.5017, 0.0486], ["Ga", 0.4992, 0.8335, 0.0494], ["Ga", 0.4961, 0.3323, 0.0493], ["Ga", 0.6663, 0.6663, 0.0489], ["Ga", 0.8307, 0.9993, 0.0504], ["Ga", 0.6683, 0.1651, 0.0501], ["Ga", 0.8344, 0.5021, 0.0499], ["Ga", 0.9986, 0.831, 0.0508], ["Ga", 0.0011, 0.3336, 0.0492], ["N", 0.0, 0.5, 0.0622], ["N", 0.1667, 0.8333, 0.0622], ["N", 0.0, 0.0, 0.0622], ["N", 0.1667, 0.3333, 0.0622], ["N", 0.3333, 0.6667, 0.0622], ["N", 0.3333, 0.1667, 0.0622], ["N", 0.5, 0.5, 0.0622], ["N", 0.6667, 0.8333, 0.0622], ["N", 0.5, 0.0, 0.0622], ["N", 0.6667, 0.3333, 0.0622], ["N", 0.8333, 0.6667, 0.0622], ["N", 0.8333, 0.1667, 0.0622], ["Ga", 0.0, 0.5, 0.0998], ["Ga", 0.1667, 0.8333, 0.0998], ["Ga", 0.0, 0.0, 0.0998], ["Ga", 0.1667, 0.3333, 0.0998], ["Ga", 0.3333, 0.6667, 0.0998], ["Ga", 0.3333, 0.1667, 0.0998], ["Ga", 0.5, 0.5, 0.0998], ["Ga", 0.6667, 0.8333, 0.0998], ["Ga", 0.5, 0.0, 0.0998], ["Ga", 0.6667, 0.3333, 0.0998], ["Ga", 0.8333, 0.6667, 0.0998], ["Ga", 0.8333, 0.1667, 0.0998], ["N", 0.1667, 0.6667, 0.1121], ["N", 0.3333, 1.0, 0.1121], ["N", 0.1667, 0.1667, 0.1121], ["N", 0.3333, 0.5, 0.1121], ["N", 0.5, 0.8333, 0.1121], ["N", 0.5, 0.3333, 0.1121], ["N", 0.6667, 0.6667, 0.1121], ["N", 0.8333, 1.0, 0.1121], ["N", 0.6667, 0.1667, 0.1121], ["N", 0.8333, 0.5, 0.1121], ["N", 0.0, 0.8333, 0.1121], ["N", 1.0, 0.3333, 0.1121], ["Ga", 0.1667, 0.6667, 0.1497], ["Ga", 0.3333, 1.0, 0.1497], ["Ga", 0.1667, 0.1667, 0.1497], ["Ga", 0.3333, 0.5, 0.1497], ["Ga", 0.5, 0.8333, 0.1497], ["Ga", 0.5, 0.3333, 0.1497], ["Ga", 0.6667, 0.6667, 0.1497], ["Ga", 0.8333, 1.0, 0.1497], ["Ga", 0.6667, 0.1667, 0.1497], ["Ga", 0.8333, 0.5, 0.1497], ["Ga", 0.0, 0.8333, 0.1497], ["Ga", 1.0, 0.3333, 0.1497], ["N", 0.0, 0.5, 0.162], ["N", 0.1667, 0.8333, 0.162], ["N", 0.0, 0.0, 0.162], ["N", 0.1667, 0.3333, 0.162], ["N", 0.3333, 0.6667, 0.162], ["N", 0.3333, 0.1667, 0.162], ["N", 0.5, 0.5, 0.162], ["N", 0.6667, 0.8333, 0.162], ["N", 0.5, 0.0, 0.162], ["N", 0.6667, 0.3333, 0.162], ["N", 0.8333, 0.6667, 0.162], ["N", 0.8333, 0.1667, 0.162], ["Ga", 0.0, 0.5, 0.1996], ["Ga", 0.1667, 0.8333, 0.1996], ["Ga", 0.0, 0.0, 0.1996], ["Ga", 0.1667, 0.3333, 0.1996], ["Ga", 0.3333, 0.6667, 0.1996], ["Ga", 0.3333, 0.1667, 0.1996], ["Ga", 0.5, 0.5, 0.1996], ["Ga", 0.6667, 0.8333, 0.1996], ["Ga", 0.5, 0.0, 0.1996], ["Ga", 0.6667, 0.3333, 0.1996], ["Ga", 0.8333, 0.6667, 0.1996], ["Ga", 0.8333, 0.1667, 0.1996], ["N", 0.1667, 0.6667, 0.2119], ["N", 0.3333, 1.0, 0.2119], ["N", 0.1667, 0.1667, 0.2119], ["N", 0.3333, 0.5, 0.2119], ["N", 0.5, 0.8333, 0.2119], ["N", 0.5, 0.3333, 0.2119], ["N", 0.6667, 0.6667, 0.2119], ["N", 0.8333, 1.0, 0.2119], ["N", 0.6667, 0.1667, 0.2119], ["N", 0.8333, 0.5, 0.2119], ["N", 0.0, 0.8333, 0.2119], ["N", 1.0, 0.3333, 0.2119], ["H", 0.3333, 1.0, 0.2315], ["H", 0.1667, 0.1667, 0.2315], ["H", 0.3333, 0.5, 0.2315], ["H", 0.5, 0.8333, 0.2315], ["H", 0.6667, 0.6667, 0.2315], ["H", 0.6667, 0.1667, 0.2315], ["H", 0.8333, 0.5, 0.2315], ["H", 0.0, 0.8333, 0.2315], ["H", 1.0, 0.3333, 0.2315], ["Y", 0.8358, 0.6876, 0.7191], ["O", 0.5828, 0.277, 0.5734], ["O", 0.0545, 0.5319, 0.7974], ["Sr", 0.542, 0.8657, 0.8228], ["O", 0.0163, 0.8343, 0.7437], ["Y", 0.7686, 0.9906, 0.8815], ["Y", 0.5896, 0.5936, 0.791], ["O", 0.8361, 0.495, 0.8972], ["Sr", 0.7815, 0.4634, 0.9399], ["O", 0.5424, 0.5503, 0.5737], ["Y", 0.6916, 0.0249, 0.9388], ["O", 0.7994, 0.178, 0.9071], ["Sr", 0.3823, 0.3794, 0.9275], ["O", 0.8767, 0.1448, 0.965], ["Sr", 0.8735, 0.867, 0.6608], ["O", 0.9684, 0.4803, 0.9646], ["Sr", 0.7403, 0.6137, 0.8642], ["O", 0.3422, 0.0742, 0.8572], ["Sr", 0.5322, 0.7258, 0.7201], ["Y", 0.7423, 0.6968, 0.5984], ["Y", 0.7876, 0.03, 0.5993], ["O", 0.6719, 0.1564, 0.6172], ["O", 0.735, 0.2507, 0.7938], ["O", 0.9728, 0.4813, 0.5758], ["O", 0.9854, 0.8068, 0.8645], ["O", 0.6401, 0.8341, 0.9655], ["O", 0.6507, 0.6543, 0.7518], ["Sr", 0.2119, 0.5306, 0.8328], ["O", 0.3195, 0.4516, 0.8638], ["O", 0.7325, 0.4047, 0.8429], ["O", 0.5212, 0.8862, 0.909], ["O", 0.6987, 0.464, 0.7132], ["O", 0.2695, 0.6117, 0.5734], ["Y", 0.2668, 0.6706, 0.7783], ["Sr", 0.5714, 0.0618, 0.7645], ["Sr", 0.5259, 0.2132, 0.8235], ["O", 0.3412, 0.17, 0.6176], ["O", 0.8778, 0.6695, 0.5736], ["O", 0.5506, 0.4922, 0.9629], ["Sr", 0.0747, 0.6625, 0.8796], ["O", 0.9998, 0.1041, 0.6793], ["Y", 0.4574, 0.7342, 0.5948], ["O", 0.5728, 0.3949, 0.7902], ["O", 0.5984, 0.9702, 0.7235], ["O", 0.9514, 0.9905, 0.5747], ["Sr", 0.8485, 0.9029, 0.7618], ["Sr", 0.1508, 0.8151, 0.6619], ["O", 0.1849, 0.1787, 0.9079], ["Sr", 0.1736, 0.4463, 0.7115], ["Y", 0.1276, 0.311, 0.882], ["Y", 0.0837, 0.374, 0.5921], ["O", 0.2928, 0.6759, 0.9646], ["O", 0.8604, 0.2134, 0.5744], ["Sr", 0.2867, 0.2323, 0.6715], ["Sr", 0.9276, 0.1962, 0.7875], ["O", 0.8497, 0.6938, 0.9622], ["O", 0.0303, 0.8596, 0.6249], ["Sr", 0.5002, 0.3454, 0.7405], ["Y", 0.1475, 0.4796, 0.9474], ["O", 0.6383, 0.0762, 0.8596], ["Sr", 0.0402, 0.0708, 0.9436], ["Y", 0.8169, 0.4695, 0.8035], ["O", 0.6417, 0.7878, 0.8616], ["Y", 0.423, 0.9523, 0.877], ["Y", 0.8002, 0.312, 0.8734], ["Sr", 0.7869, 0.4368, 0.6754], ["O", 0.3741, 0.885, 0.7916], ["O", 0.2074, 0.9348, 0.5745], ["Y", 0.817, 0.078, 0.7077], ["O", 0.3022, 0.6606, 0.7393], ["O", 0.2304, 0.8937, 0.9018], ["O", 0.2111, 0.0169, 0.9712], ["O", 0.5012, 0.9524, 0.5749], ["Y", 0.275, 0.5953, 0.6473], ["O", 0.7386, 0.9523, 0.7971], ["Sr", 0.3206, 0.8892, 0.9427], ["O", 0.331, 0.7428, 0.8611], ["O", 0.1954, 0.3302, 0.9641], ["Y", 0.1494, 0.0105, 0.8779], ["O", 0.2065, 0.4004, 0.667], ["O", 0.3719, 0.0851, 0.7477], ["O", 0.0627, 0.4715, 0.6284], ["O", 0.4006, 0.5467, 0.6199], ["O", 0.7817, 0.6609, 0.812], ["O", 0.2469, 0.0124, 0.6878], ["O", 0.6665, 0.8302, 0.5744], ["O", 0.8118, 0.9229, 0.9209], ["Y", 0.1189, 0.0451, 0.6015], ["Y", 0.762, 0.358, 0.5974], ["Sr", 0.8999, 0.9078, 0.8265], ["Y", 0.4465, 0.042, 0.6057], ["O", 0.2773, 0.6994, 0.682], ["O", 0.5356, 0.0497, 0.9643], ["O", 0.9843, 0.0897, 0.8656], ["O", 0.3059, 0.3262, 0.7154], ["O", 0.5728, 0.585, 0.9077], ["Sr", 0.3446, 0.8982, 0.715], ["Sr", 0.191, 0.9524, 0.7782], ["Sr", 0.0975, 0.7086, 0.5972], ["O", 0.2259, 0.3077, 0.5744], ["O", 0.3427, 0.8117, 0.6212], ["O", 0.0438, 0.0402, 0.7924], ["O", 0.2413, 0.4921, 0.9118], ["O", 0.8748, 0.28, 0.6862], ["O", 0.019, 0.413, 0.8646], ["Sr", 0.1363, 0.0754, 0.7219], ["O", 0.6722, 0.4799, 0.6167], ["O", 0.4052, 0.6248, 0.801], ["Y", 0.4458, 0.3895, 0.6021], ["O", 0.9185, 0.6868, 0.6808], ["Y", 0.9968, 0.2653, 0.6552], ["Y", 0.692, 0.7174, 0.9393], ["Y", 0.4423, 0.6515, 0.8846], ["O", 0.0031, 0.1711, 0.6173], ["O", 0.7229, 0.8453, 0.6243], ["O", 0.9334, 0.1386, 0.742], ["O", 0.7802, 0.8488, 0.7068]]}, "definitions": "The barrier for holes is the channel's valence edge less the insulator's, and that for electrons is the insulator's conduction edge less the channel's. By our own rule, the glass's valence edge passes over one filled level for every 20 anions, which in oxides usually puts it 0.2 to 0.7 eV under the highest, and with nitrogen can put it further. Its conduction edge passes over up to as many empty levels that are spread over fewer than ten atoms.", "run_times": ["r²SCAN and HSE06 on the channel's crystal (4 atoms): 11 s on 16 vCPUs (Intel Xeon).", "melt, quench and vibrations of the glass with PET-MAD, 6 runs (99 atoms): 1,031 to 2,502 s each on 4 vCPUs (AMD EPYC).", "r²SCAN relaxation of the glass in the DFT code, 6 runs (99 atoms): 324 to 626 s each on 16 vCPUs (AMD EPYC, Intel Xeon).", "levels of the glass in the DFT code, once with HSE06 and twice with dielectric-dependent PBE0, 6 runs (99 atoms): 222 to 485 s each on 16 vCPUs (AMD EPYC, Intel Xeon).", "melt and quench of the insulator on the channel with PET-MAD, 10 runs (285 atoms): 1,212 to 2,802 s each on 16 vCPUs (AMD EPYC).", "r²SCAN relaxation of the stack in the DFT code, 10 runs (375 atoms): 460 to 1,153 s each on 16 vCPUs (AMD EPYC, Intel Xeon)."]}